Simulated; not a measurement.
{"material": "an amorphous solid of 10.0% As, 32.5% Ge, 57.5% Se by atoms", "nominal_atomic_percent": {"As": 10.0, "Ge": 32.5, "Se": 57.5}, "how_its_cells_were_made": "A learned potential (a NEP) cooled 6 melts of about 100 atoms (starting temperature 1200 K) at 0.7 K/ps, under 0.3 GPa, and another, PET-MAD, annealed them. VASP, in r²SCAN+rVV10 without spin, then relaxed each glass's atoms and volume at 0 K. The melts were cooled under a load, which was chosen to bring six trial glasses near their measured densities. So fast a quench leaves more disorder than a real glass has, and the composition may really crystallise or unmix.", "cell": "Number 3 of 6. One cell's values scatter about the glass's.", "atoms_in_the_cell": {"As": 10, "Ge": 32, "Se": 57}, "structure": {"method": "A learned potential's quench, last relaxed in r²SCAN+rVV10 by our DFT code.", "cubic_cell_side_angstrom": 14.138, "positions_angstrom": {"As": [[10.57, 9.41, 8.52], [9.26, 5.88, 0.8], [10.72, 6.22, 6.1], [5.75, 7.3, 12.66], [6.39, 11.49, 13.9], [0.61, 1.57, 0.39], [9.07, 3.42, 3.88], [13.15, 9.5, 10.7], [2.71, 10.54, 5.07], [12.42, 4.03, 2.89]], "Ge": [[1.96, 10.21, 8.62], [1.94, 13.66, 10.06], [1.71, 3.08, 11.27], [11.71, 1.6, 5.25], [7.13, 1.91, 4.68], [11.55, 8.31, 1.64], [4.75, 9.91, 6.36], [9.32, 8.13, 6.83], [5.56, 7.56, 5.91], [5.88, 14.1, 2.06], [6.54, 6.21, 3.92], [1.24, 12.32, 13.45], [11.72, 12.75, 3.66], [11.63, 12.73, 7.32], [10.28, 7.74, 10.29], [4.69, 9.06, 1.89], [12.85, 1.74, 2.04], [6.08, 1.05, 10.58], [9.06, 0.21, 10.77], [6.36, 11.67, 3.89], [8.52, 10.82, 11.23], [12.11, 9.35, 5.16], [13.03, 10.31, 13.16], [4.97, 4.37, 11.31], [2.57, 4.91, 0.0], [3.32, 4.82, 5.42], [10.52, 4.9, 8.2], [11.46, 4.87, 0.76], [11.62, 2.01, 8.68], [9.2, 2.01, 0.2], [3.68, 2.61, 8.3], [0.63, 4.71, 2.76]], "Se": [[7.45, 4.38, 5.46], [9.5, 12.62, 12.43], [12.31, 6.95, 14.0], [3.78, 2.52, 5.98], [12.57, 7.19, 10.68], [10.18, 13.72, 5.47], [13.22, 12.63, 12.55], [8.03, 4.04, 1.77], [3.03, 12.64, 11.87], [6.19, 11.1, 11.54], [13.28, 8.55, 3.25], [6.78, 9.56, 2.87], [11.37, 0.39, 10.37], [5.77, 13.83, 13.85], [7.19, 7.68, 7.69], [0.53, 4.52, 12.66], [13.16, 11.47, 5.6], [5.14, 6.93, 0.85], [1.38, 9.05, 10.62], [13.1, 0.81, 7.24], [3.88, 6.45, 11.24], [9.17, 5.68, 10.01], [6.78, 5.08, 12.65], [4.31, 10.37, 8.7], [9.59, 7.38, 2.65], [12.61, 4.12, 9.07], [0.71, 12.26, 8.57], [5.54, 2.16, 2.69], [4.33, 12.66, 3.23], [1.55, 13.66, 1.26], [8.74, 10.91, 8.9], [1.47, 9.05, 6.59], [2.03, 4.08, 9.13], [9.6, 2.74, 7.64], [11.23, 10.44, 0.63], [4.2, 10.45, 0.03], [8.18, 2.21, 11.59], [9.27, 8.76, 12.18], [13.59, 0.4, 3.92], [11.07, 3.27, 13.23], [7.91, 13.18, 2.92], [0.41, 1.13, 10.88], [3.78, 2.52, 12.29], [12.62, 7.59, 6.74], [5.81, 3.39, 9.24], [2.05, 2.92, 1.8], [2.94, 8.67, 3.5], [3.73, 0.25, 8.65], [1.32, 6.51, 1.48], [9.75, 9.74, 5.04], [0.95, 4.93, 5.11], [7.59, 13.95, 9.0], [10.79, 0.67, 1.77], [6.57, 11.49, 6.21], [3.99, 6.23, 7.18], [4.37, 5.21, 3.38], [1.02, 10.11, 0.12]]}}, "density": {"method": "The volume that VASP's r²SCAN+rVV10 gave after the learned potential's quench.", "known_error": "It was about 4% under the measured density in 32 chalcogenide glasses and films.", "g_per_cm3": 4.45}, "thermal_conductivity": {"method": "Calculated by the harmonic theory of Allen and Feldman, in r²SCAN+rVV10 without spin, by our plane-wave PAW DFT code. That relaxed the cell's atoms again at its volume, to 0.003 eV/Å, and found its force constants by perturbation theory, at 300 eV and Γ. They were interpolated to 4×4×4 wavevectors, with the long-ranged forces of the Born charges. A mode's diffusivity sums its couplings to the others by the heat flux, and we gave that sum's delta function a Gaussian's standard deviation of 0.42 meV, which is four spacings of the lower half of the modes. The modes have Bose–Einstein statistics, and the structure is frozen at every temperature. Anharmonicity, the long free paths of sound waves, any electrons' heat and a film's interfaces are left out.", "known_error": "It usually reads low, and it failed its check on changes. For about 35 chalcogenide glasses and films at room temperature, it gave a median of about 0.75 of the measured value, and 0.6 to 1.15 for eight in ten. Most bulk selenides read about 0.7, as did Ge₂Sb₂Te₅, the best-measured film, while one laboratory's films and two Te-rich glasses mostly read high. It followed the changes among bulk Ge–Ga–Se glasses, but among like tellurides it did worse than assuming none. Other temperatures are unchecked, and many such glasses soften or crystallise below 600 K.", "at_300_k_w_per_m_k": 0.167, "along_x_y_and_z_at_300_k_w_per_m_k": [0.139, 0.187, 0.174], "by_temperature_w_per_m_k": {"100 K": 0.147, "150 K": 0.158, "200 K": 0.163, "250 K": 0.166, "300 K": 0.167, "400 K": 0.169, "500 K": 0.169, "600 K": 0.17}}, "dielectric_response": {"method": "Perturbation theory in r²SCAN+rVV10 by our DFT code, on one shifted k-point, with the ions' part from the harmonic modes at Γ. One soft mode can dominate that part in a cell.", "known_error": "These weren't checked against measurements, and defect levels in a quenched cell's gap can inflate them. In 99 chalcogenide cells the electronic constant was a median 6% above that of a method in VASP, and the static one 9%.", "electronic_dielectric_constant": 7.55, "static_dielectric_constant": 11.6, "mean_born_charges_e": {"As": 0.55, "Ge": 2.29, "Se": -1.38}}, "run_times": ["r²SCAN+rVV10 relaxation, perturbation theory with a field and Allen–Feldman sums in our DFT code (99 atoms): 1,021 s on 16 vCPUs (AMD EPYC)."]}